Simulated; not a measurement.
{"material": "amorphous Si₆₂Al₂₀K₁₃Zr₅ oxide", "family": "silicate glasses and oxynitrides", "design": {"base": "Si", "second": "Al", "second_percent": 20, "third": "K", "third_percent": 13, "fourth": "Zr", "fourth_percent": 5, "nitrogen": 0}, "nominal_atomic_percent": {"Al": 7.39, "K": 4.81, "O": 63.03, "Si": 22.92, "Zr": 1.85}, "method": "One cell of this glass, which learned potentials quenched from the melt and DFT then relaxed. One cell's values scatter about the glass's. Springs kept the hot anions from pairing. So fast a quench leaves more disorder than a real glass has, and the composition may really crystallise or unmix. VASP then calculated the cells in r²SCAN+rVV10 at one k-point, without spin. A cell counts as relaxed if no force is over 0.15 eV/Å. A learned potential proposes how the ions follow a strain or a field, and directions in which it slides are pinned. That can leave one cell's modulus a fifth too high. The moduli are Voigt's averages, an upper bound. Neighbours are counted within 1.32 times the cation's usual distance to its three nearest anions, and their means are over the cations. The mean bond length averages each kind of bond's median. The formation energy is from the elements' crystals and molecules, whose runs had their own cutoff and k-meshes, with no correction. The electrons' responses are plain r²SCAN's. The spectrum is of independent electrons on a finer mesh, with the empty bands raised by HSE06's shift. Tauc's line is fitted where α is 30,000 to 100,000 per cm, and no gap is given where it ends well below the cells' lowest transitions. The index is at 633 nm, from ε∞ in a finite field, with that spectrum's dispersion.", "check_against_measurements": {"summary": "Against measurements on dense films and bulk glasses of oxides and oxynitrides, this method's mean error, and its root-mean-square error in a change, were: density 1% low and 5% (45 cases); Young's modulus 18% low and 21% (29 cases); index 1% high and 3% (34 cases); dielectric constant κ 3% low and 37% (76 cases); Tauc gap 13% low and 23% (31 cases, and 1 with no value). Over amorphous materials of all sorts, they were 1% high and 2% for 50 bond lengths, and 1% high and 13% for 53 coordination numbers. No formation energy or thermal conductivity was compared.", "properties": {"density": {"bar": "met", "least_change_taken_as_resolved": "12%"}, "Young's modulus": {"bar": "missed, with an error in a change of 21% (23% among films), against a bar of 11% and 64% for predicting no change", "least_change_taken_as_resolved": "26%"}, "refractive index": {"bar": "missed, with an error in a change of 4.1% among films, against a bar of 3.5% and 19% for predicting no change", "least_change_taken_as_resolved": "7%"}, "dielectric constant κ": {"bar": "missed, with an error in a change of 37% (45% among films), against a bar of 15% and 90% for predicting no change", "least_change_taken_as_resolved": "57%"}, "Tauc gap": {"bar": "missed, with an error in a change of 23%, against a bar of 9% and 39% for predicting no change", "least_change_taken_as_resolved": "26%"}, "mean bond length": {"bar": "missed, with an error in a change of 2.7% among films, against a bar of 2% and 22% for predicting no change", "least_change_taken_as_resolved": "4%"}, "mean coordination number": {"bar": "missed, with an error in a change of 13% (15% among films), against a bar of 10% and 69% for predicting no change", "least_change_taken_as_resolved": "17%"}}}, "atoms_in_the_cell": {"Al": 7, "K": 5, "O": 63, "Si": 23, "Zr": 2}, "density_g_per_cm3": 2.429, "youngs_modulus_gpa": 54.444, "mean_coordination": 4.378, "mean_bond_length_angstrom": 1.926, "formation_energy_ev_per_atom": -3.005, "bulk_modulus_gpa": 26.668, "shear_modulus_gpa": 23.472, "failures": [], "structure_from_the_learned_potential": {"cubic_cell_side_angstrom": 11.612, "positions_angstrom": {"Al": [[0.042, 8.95, 2.119], [3.961, 7.092, 1.419], [5.392, 5.667, 5.598], [9.78, 7.817, 6.69], [6.883, 4.105, 3.099], [0.656, 11.161, 5.874], [6.792, 3.427, 0.144]], "K": [[1.74, 4.775, 5.053], [8.747, 9.697, 4.253], [5.2, 3.909, 8.777], [4.412, 8.795, 8.067], [9.618, 5.6, 1.734]], "O": [[8.924, 8.34, 10.328], [2.538, 8.182, 1.322], [1.093, 11.189, 7.566], [2.707, 3.744, 10.81], [2.361, 2.862, 7.77], [9.442, 4.657, 6.079], [8.487, 10.685, 9.361], [3.5, 2.595, 4.607], [5.559, 10.278, 2.093], [3.281, 3.073, 1.627], [8.866, 1.655, 4.724], [6.98, 2.342, 3.179], [1.899, 0.784, 5.467], [8.688, 0.206, 2.545], [2.084, 7.442, 10.421], [6.796, 9.796, 11.235], [7.809, 1.988, 0.331], [11.448, 7.786, 6.147], [1.647, 5.402, 8.756], [7.451, 4.037, 10.225], [6.975, 4.54, 1.45], [5.728, 2.164, 6.025], [9.16, 10.252, 0.39], [4.095, 6.823, 3.142], [10.609, 11.581, 5.631], [5.129, 8.118, 0.629], [10.289, 0.949, 0.569], [8.9, 7.164, 5.321], [6.048, 10.892, 4.585], [9.278, 6.929, 8.089], [9.581, 4.056, 8.688], [0.156, 8.404, 0.504], [1.66, 1.612, 2.995], [0.529, 3.16, 9.624], [2.165, 7.475, 4.871], [6.613, 10.214, 7.549], [11.319, 7.188, 9.575], [2.466, 0.67, 0.666], [9.86, 3.489, 11.31], [5.503, 4.344, 4.25], [11.571, 7.898, 3.459], [9.442, 2.698, 2.266], [4.642, 7.225, 5.641], [0.126, 4.106, 7.143], [1.014, 9.819, 4.869], [9.317, 5.861, 10.569], [3.918, 5.52, 0.7], [4.198, 11.561, 7.039], [4.011, 9.295, 4.095], [8.262, 0.278, 6.878], [10.035, 2.199, 6.988], [6.962, 5.624, 6.265], [10.898, 10.476, 2.286], [5.124, 3.249, 11.36], [0.62, 5.28, 11.18], [2.975, 0.44, 9.7], [4.397, 10.626, 11.405], [0.832, 2.807, 0.741], [8.091, 5.092, 3.901], [1.926, 10.013, 11.018], [9.184, 9.442, 7.023], [4.324, 4.45, 6.334], [3.812, 0.191, 3.555]], "Si": [[4.852, 10.552, 3.525], [9.348, 2.278, 0.659], [8.322, 9.781, 10.718], [10.136, 3.793, 7.218], [8.442, 1.723, 3.163], [2.949, 11.272, 11.101], [1.232, 3.859, 8.317], [9.513, 1.027, 6.042], [8.202, 10.433, 7.779], [4.793, 3.261, 5.314], [9.794, 11.285, 1.437], [0.708, 8.251, 4.889], [2.729, 1.23, 4.162], [9.01, 4.326, 10.157], [5.466, 9.67, 0.559], [1.695, 8.519, 11.604], [3.724, 7.73, 4.399], [9.69, 7.114, 9.609], [1.098, 3.72, 11.042], [8.327, 5.653, 5.393], [3.844, 3.972, 0.367], [1.003, 6.321, 9.96], [2.067, 2.004, 1.475]], "Zr": [[2.545, 0.798, 7.801], [5.985, 0.164, 6.337]]}}, "structure_relaxed_by_dft": {"cubic_cell_side_angstrom": 11.493, "positions_angstrom": {"Al": [[0.405, 8.683, 2.181], [3.657, 7.066, 1.531], [5.483, 5.671, 5.517], [9.643, 7.794, 6.652], [6.862, 4.024, 3.02], [0.588, 11.053, 5.81], [6.794, 3.322, 0.093]], "K": [[1.646, 4.94, 4.473], [8.423, 9.47, 4.167], [5.136, 3.838, 8.64], [4.108, 8.87, 8.014], [9.532, 5.622, 1.62]], "O": [[8.799, 8.209, 10.255], [2.227, 8.288, 1.412], [1.027, 11.051, 7.5], [2.703, 3.693, 10.669], [2.554, 2.881, 7.658], [9.517, 4.564, 5.89], [8.377, 10.596, 9.385], [3.346, 2.718, 4.568], [5.437, 10.398, 2.017], [3.236, 3.019, 1.615], [8.751, 1.706, 4.736], [6.95, 2.259, 3.091], [1.756, 0.884, 5.458], [8.784, 0.131, 2.636], [2.057, 7.371, 10.379], [6.666, 9.582, 11.183], [7.793, 1.866, 0.312], [11.33, 7.885, 6.221], [1.725, 5.396, 8.641], [7.446, 3.832, 10.009], [7.015, 4.459, 1.371], [5.554, 2.237, 6.024], [9.025, 10.055, 0.531], [3.6, 6.704, 3.233], [10.405, 11.353, 5.547], [4.923, 8.061, 0.912], [10.291, 0.807, 0.583], [8.889, 7.085, 5.234], [5.991, 10.815, 4.549], [9.131, 6.836, 7.996], [9.641, 4.047, 8.516], [11.474, 8.169, 0.528], [1.548, 1.625, 2.971], [0.617, 3.096, 9.38], [2.32, 7.586, 5.331], [6.44, 10.248, 7.597], [11.202, 7.113, 9.436], [2.45, 0.587, 0.721], [9.85, 3.321, 11.104], [5.482, 4.326, 4.166], [0.317, 7.621, 3.551], [9.435, 2.617, 2.223], [4.932, 7.301, 5.434], [0.308, 4.087, 6.93], [1.065, 9.781, 4.765], [9.223, 5.724, 10.445], [3.712, 5.511, 0.768], [4.076, 11.428, 6.902], [3.957, 9.233, 3.924], [8.158, 0.364, 6.915], [10.125, 2.133, 6.894], [7.029, 5.455, 6.212], [11.003, 10.192, 2.265], [5.102, 3.3, 11.263], [0.588, 5.178, 11.013], [2.901, 0.461, 9.603], [4.214, 10.344, 11.188], [0.81, 2.718, 0.658], [8.061, 5.037, 3.796], [1.674, 9.954, 10.846], [8.936, 9.361, 7.0], [4.27, 4.603, 6.233], [3.738, 0.302, 3.625]], "Si": [[4.776, 10.554, 3.486], [9.343, 2.139, 0.626], [8.211, 9.637, 10.708], [10.21, 3.738, 7.056], [8.432, 1.665, 3.146], [2.815, 11.12, 10.964], [1.383, 3.863, 8.129], [9.417, 1.003, 6.009], [8.043, 10.395, 7.803], [4.663, 3.35, 5.263], [9.855, 11.028, 1.508], [0.82, 8.215, 5.008], [2.608, 1.322, 4.167], [8.996, 4.186, 9.973], [5.322, 9.57, 0.599], [1.456, 8.468, 11.433], [3.71, 7.726, 4.465], [9.566, 7.005, 9.51], [1.088, 3.627, 10.844], [8.359, 5.556, 5.293], [3.789, 3.965, 0.381], [1.0, 6.249, 9.835], [2.02, 1.953, 1.456]], "Zr": [[2.47, 0.809, 7.699], [5.886, 0.247, 6.288]]}}, "run_times": ["melt and quench on the learned potential PET-MAD-S 1.6 (with VASP's single points, to correct its pressure), 6 runs (100 to 102 atoms): 4,226 to 6,558 s each on 4 vCPUs (AMD EPYC, Intel Xeon).", "r²SCAN+rVV10 relaxation in VASP, 6 runs (100 to 102 atoms): 405 to 2,077 s each on 16 vCPUs (AMD EPYC, Intel Xeon).", "r²SCAN response to a field in VASP, 4 runs (100 to 101 atoms): 1,666 to 2,738 s each on 16 vCPUs (AMD EPYC).", "r²SCAN response to a field in VASP (again, by damped steps, as the Born charges had missed their sum rule), 3 runs (100 to 101 atoms): 1,513 to 2,654 s each on 16 vCPUs (AMD EPYC).", "r²SCAN+rVV10 force constants in VASP, 4 runs (100 to 101 atoms): 605 to 906 s each on 16 vCPUs (AMD EPYC, Intel Xeon).", "r²SCAN+rVV10 elastic constants in VASP, 6 runs (100 to 102 atoms): 653 to 1,604 s each on 16 vCPUs (AMD EPYC, Intel Xeon).", "HSE06 levels in VASP, 4 runs (100 to 101 atoms): 148 to 185 s each on 16 vCPUs (AMD EPYC, Intel Xeon).", "r²SCAN optical spectrum in VASP, 4 runs (100 to 101 atoms): 419 to 691 s each on 16 vCPUs (AMD EPYC, Intel Xeon)."]}